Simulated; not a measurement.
{"formula": "Sc4BBi2", "space_group": "I4/mmm", "property": "electric field gradients and quadrupole couplings", "method": {"name": "r²SCAN", "program": "dft", "known_error": "In our tests on 74 crystals, 83 quadrupole couplings of various elements lay typically 10% from the measured ones, and within 25% four times in five, though small ones can be far off."}, "notes": ["The gradients are for atoms at rest. Vzz is the tensor's principal value of largest size. A coupling is the size of eQVzz/h, for the isotope's tabulated quadrupole moment Q (Stone, IAEA, INDC(NDS)-0833, 2021, and for Bi arXiv:2503.19488). A site's number counts its element's sites in the structure's order. The gradients are calculated with harder PAW data than usual, which can change the gradients at elements other than Bi by about a tenth.", "Spin–orbit coupling is left out, which can move the gradients at and beside Bi. In our tests it moved some heavy elements' by next to nothing, and Bi's in Bi₂Se₃ by over half."], "caution": "Some of these results are doubtful; see the notes after them.", "values": {"sites": {"Sc1": {"Vzz_1e21_V_per_m2": -12.1, "asymmetry": 0.01, "isotope": "45Sc", "quadrupole_coupling_size_MHz": 64.5, "highest_NQR_line_MHz": 13.8}, "Sc2": {"Vzz_1e21_V_per_m2": -6.77, "asymmetry": 0.0, "isotope": "45Sc", "quadrupole_coupling_size_MHz": 36.0, "highest_NQR_line_MHz": 7.72}, "B": {"Vzz_1e21_V_per_m2": -0.05, "asymmetry": 0.0, "isotope": "11B", "quadrupole_coupling_size_MHz": 0.052, "highest_NQR_line_MHz": 0.026}, "Bi": {"Vzz_1e21_V_per_m2": -16.2, "asymmetry": 0.0, "Vzz_axis": "along c (towards a neighbouring Sc)", "isotope": "209Bi", "quadrupole_coupling_size_MHz": 166, "highest_NQR_line_MHz": 27.6}}}, "structure": {"cell": {"a": 4.607, "c": 15.099}, "sites": [["Sc", "4c", 0, 0.5, 0], ["Sc", "4e", 0, 0, 0.154], ["B", "2a", 0, 0, 0], ["Bi", "4e", 0, 0, 0.3551]], "relaxed_in": "r²SCAN", "starting_structure": "a calculated one from the Alexandria database"}, "ground_state": {"method": "r²SCAN", "program": "dft", "energy_above_hull_meV_per_atom": 7, "magnetic_order": "none"}, "notes_on_the_results": {"notes": ["By Löwdin's projections, Bi's p orbital along the axis of Vzz holds 1.39 electrons, and the two across it 1.35 each on average. These counts move charge from anions to cations, so they compare only between sites with like neighbours, and to about 0.03 electron. In our tests an imbalance of under 0.2 electron followed the gradient poorly.", "At Sc1, Sc2 and B, a coarser mesh of k-points may change the gradient by up to a quarter, or by 0.04 × 10²¹ V/m² where it is small."]}, "run_times": {"this_property": ["r²SCAN single point with electric field gradients (7 atoms, 2,700 k-points, 800 eV cutoff): 28 s on 16 vCPUs (AMD EPYC).", "r²SCAN single point with electric field gradients (7 atoms, 1,200 k-points, 800 eV cutoff): 33 s on 4 vCPUs (AMD EPYC).", "r²SCAN single point (7 atoms, 576 k-points): 12 s on 4 vCPUs (AMD EPYC).", "Together these used 10 vCPU-minutes."]}}